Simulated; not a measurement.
{"formula": "V5Ru6Rh", "space_group": "Immm", "property": "orbital make-up of the electronic states", "method": {"name": "r²SCAN, with Löwdin's projections of the states", "program": "our DFT code", "known_error": "In our tests on 61 crystals, our DFT code and VASP agreed within 0.05 eV on a centre and 1 point on a share nine times in ten, but another choice of orbitals often changes a share by 10 to 60% of itself, and typically moves a centre by 0.1 eV, or by 0.3 for an early metal's d and 0.7 for a metal's p."}, "notes": ["Our DFT code projects the states on free atoms' orbitals, made orthogonal by Löwdin's method, and our own script averages over energy, so counts and shares are approximate.", "A shell's centre is the mean energy of the middle 80% of its filled states, over all its element's atoms, and its marks are the means around their 10% and 90% points. Its count includes its share of the bonds, so a formally empty shell has one too.", "Energies are from the Fermi level, and states are counted down to −12 eV, or −17 for V 3d. A shell may have gaps between its marks, so its centre is a mean and needn't be a level. Weight in a distant band can pull a mark far out, and the centre too.", "Densities of states are of both spins, and are converged to about 5%, except beside narrow peaks and in dips. Those at the Fermi level are averaged over about 0.1 eV, so beside a steep edge they take in its tail.", "The rest of the states lies in shells that aren't named, such as most elements' outer s, or in no orbital, as between the atoms. Most metals' empty p shells aren't projected on, so their neighbours' counts and shares take in part of that weight."], "structure": {"cell": {"a": 4.063, "b": 6.551, "c": 12.147}, "sites": [["V", "2a", 0, 0, 0], ["V", "4i", 0, 0, 0.358], ["V", "4j", 0.5, 0, 0.1847], ["Ru", "4h", 0, 0.2831, 0.5], ["Ru", "8l", 0, 0.228, 0.1694], ["Rh", "2d", 0.5, 0, 0.5]], "relaxed_in": "r²SCAN", "starting_structure": "a calculated one from the Alexandria database"}, "values": {"filled_shells": {"V 3d": {"electrons_per_atom": 3.8, "centre_eV": -2.68, "lower_mark_eV": -4.9, "upper_mark_eV": -0.6}, "Ru 4d": {"electrons_per_atom": 7.3, "centre_eV": -3.22, "lower_mark_eV": -5.1, "upper_mark_eV": -1.1}, "Rh 4d": {"electrons_per_atom": 8.2, "centre_eV": -3.3, "lower_mark_eV": -5.2, "upper_mark_eV": -1.0}}, "states_at_the_fermi_level_per_eV_per_atom": 0.81, "mean_states_per_eV_per_atom_in_ranges_from_the_fermi_level": {"−1.5 to 0 eV": 0.8, "−0.3 to 0 eV": 0.78, "0 to 0.3 eV": 0.94, "0 to 1.5 eV": 1.49}, "shares_at_the_fermi_level_percent": {"V 3d": 46, "Ru 4d": 35, "Rh 4d": 9, "the rest": 10}, "states_at_the_fermi_level_per_eV_per_atom_of_its_element": {"V 3d": 0.89, "Ru 4d": 0.56, "Rh 4d": 0.91}}, "ground_state": {"method": "r²SCAN", "program": "our DFT code", "energy_above_hull_meV_per_atom": 49, "magnetic_order": "none"}, "notes_on_the_results": {"notes": ["Within 1.5 eV of the Fermi level the density of states, per eV and atom and averaged over about 0.1 eV, is highest (2.04) at +1.30 eV. Within 1.5 eV of the Fermi level it is lowest (0.51) at −0.40 eV."]}, "run_times": {"this_property": ["Our DFT code, r²SCAN single point with density of states (12 atoms, 9×9×9 k-mesh, 17×17×17 k-mesh for the density of states): 66 s on 16 vCPUs (AMD EPYC)."]}}